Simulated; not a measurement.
{"formula": "SrFe2B6", "space_group": "Immm", "property": "plasma frequency and Fermi velocity", "method": {"name": "r²SCAN", "program": "The DFT code and BoltzTraP2 26.3.1", "known_error": "In our tests on 28 metals, its plasma frequencies missed the measured ones by 13% in the median and were mostly too high, most of all in the magnets Fe and FeSn, at 1.7 and 2.6 times the measured."}, "notes": ["BoltzTraP2 interpolated the bands from 853 irreducible k-points. The sums over the Fermi surface are at 300 K, without spin–orbit coupling, averaged over magnetic domains. The plasma frequency is Drude's, unscreened. All electrons are taken to have one mean free path λ, which isn't calculated. Correlations that make electrons heavier are left out.", "These are the figures of the magnetic order that is given, and can change much with that order.", "The remaining notes are on the crystal's structure and ground state.", "r²SCAN puts the magnetic metals Cr, Fe and Co too low in energy beside many of their compounds, so one that has been made can seem unstable, most of all where that element is among its competing phases.", "A non-collinear magnetic order, of which none was calculated, may be lower.", "r²SCAN can give a metal moments that are too large, or that the real one lacks, and can choose the wrong order."], "caution": "The crystal's structure or ground state is in some doubt; see the notes after the results.", "structure": {"cell": {"a": 3.072, "b": 6.569, "c": 8.306}, "sites": [["Sr", "2a", 0, 0, 0], ["Fe", "4j", 0.5, 0, 0.3415], ["B", "4h", 0, 0.1346, 0.5], ["B", "8l", 0, 0.2317, 0.3028]], "relaxed_in": "r²SCAN", "starting_structure": "a calculated one from the Alexandria database"}, "values": {"plasma_frequency_eV": 1.88, "rms_fermi_velocity_1e5_m_per_s": 2.42, "resistivity_times_mean_free_path_1e-16_ohm_m2": 36.1, "lowest_plasma_frequency_eV": 1.74, "highest_plasma_frequency_eV": 2.07, "resistivity_times_mean_free_path_along_best_axis_1e-16_ohm_m2": 29.3, "resistivity_times_mean_free_path_along_worst_axis_1e-16_ohm_m2": 41.6}, "ground_state": {"method": "r²SCAN", "program": "dft", "energy_above_hull_meV_per_atom": 143, "magnetic_order": "antiferromagnetic"}, "notes_on_the_results": {"notes": ["The plasma frequency is 2.07 eV along a, 1.83 along c and 1.74 along b, with a root mean square of 1.88. On their own k-mesh, these sums have 0.22 states per eV and atom at the Fermi level.", "The resistivity times λ is 29.3 × 10⁻¹⁶ Ω m² along a, 40.1 along c and 41.6 along b, with a harmonic mean of 36.1.", "The remaining notes are on the crystal's structure and ground state.", "In its magnetic order, a distortion strains the crystal by up to 0.3% and shifts atoms by up to 0.03 Å, which is averaged out in the structure that is given."]}, "run_times": {"this_property": ["r²SCAN single point with band energies, 6 runs (18 atoms, 540 k-points, spin-polarised): from 16 s (bands at 148 k-points) to 68 s (bands at 320 k-points) on 16 vCPUs, summing to 3.5 min.", "BoltzTraP2, band interpolation and Boltzmann transport, 3 runs (18 atoms, 12 bands): from 6 s (148 irreducible k-points) to 10 s (853 irreducible k-points) on 4 vCPUs (AMD EPYC), summing to 23 s.", "Together these used 58 vCPU-minutes."]}}